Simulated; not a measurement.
{"formula": "Nb5Al3B", "space_group": "P6_3/mcm", "property": "relaxed structure and formation energy", "method": {"name": "r²SCAN", "program": "dft", "known_error": "On alloys and other crystals with few anions or none in our tests, it missed measured formation enthalpies by 0.05 eV per atom and volumes by 1.5% on average. Its competing phases and elements may have used any of our builds. Put on one zero, their energies agreed within 0.13 meV per atom in nine of ten, but about one magnetic run in fifty ended in another state."}, "notes": ["A learned potential took the relaxation's first steps, and DFT finished it. No distortion of lower symmetry was looked for, except any that an order of spins or orbitals brings, so the crystal may be unstable against one.", "The hull is built from a list of measured and predicted phases of these elements, in the same method. Most of those were relaxed by a learned potential and then loosely by DFT, which in a few left the potential's cell as it was.", "In our tests the cohesive energies of 22 transition metals missed by 0.4 eV per atom on average, and a compound carries its elements' errors in proportion.", "The states at the Fermi level are averaged over about 0.1 eV.", "A label such as Nb1 counts that element's sites, in the structure's order.", "The formation energy is relative to bcc Nb, fcc Al and α-rhombohedral B.", "Our list of phases has no other structure of this formula, so none was compared."], "values": {"formation_energy_eV_per_atom": -0.469, "energy_above_hull_meV_per_atom": 15, "cohesive_energy_eV_per_atom": 5.93, "band_gap_eV": 0.0, "states_at_fermi_level_per_eV_per_atom": 0.4, "unenhanced_sommerfeld_coefficient_mJ_per_K2_per_mol_of_atoms": 0.95, "density_g_per_cm3": 6.46, "volume_Å3_per_atom": 15.88, "magnetic_order": "none", "dimensions_of_bonding": 3, "is_polar": false, "nearest_neighbours_Å": {"Nb–B": 2.31, "Nb–Nb": 2.65, "Nb–Al": 2.74}, "neighbours": {"Nb1": "8 Nb (2 at 2.65 and 6 at 3.34 Å) and 6 Al at 2.74 Å", "Nb2": "2 B at 2.31 Å (70° apart), 5 Al (2 at 2.77, 1 at 2.81 and 2 at 2.95 Å) and 10 Nb (4 at 3.26, 2 at 3.28 and 4 at 3.34 Å)", "Al": "9 Nb at 2.74 to 2.95 Å and 2 Al at 3.06 Å", "B": "6 Nb at 2.31 Å [BNb₆ octahedron]"}, "lowest_mixture_of_other_formulas": [{"formula": "Nb2Al", "space_group": "P4_2/mnm", "share_of_atoms": 0.6, "formation_energy_eV_per_atom": -0.349, "structure_is_from": "the Materials Project"}, {"formula": "NbB", "space_group": "Cmcm", "share_of_atoms": 0.222, "formation_energy_eV_per_atom": -0.851, "structure_is_from": "the Materials Project"}, {"formula": "NbAl3", "space_group": "I4/mmm", "share_of_atoms": 0.178, "formation_energy_eV_per_atom": -0.481, "structure_is_from": "the Materials Project"}], "energy_above_that_mixture_meV_per_atom": 15}, "structure": {"cell": {"a": 7.888, "c": 5.305}, "sites": [["Nb", "4d", "1/3", "2/3", 0], ["Nb", "6g", 0.2404, 0, 0.25], ["Al", "6g", 0.5972, 0, 0.25], ["B", "2b", 0, 0, 0]], "relaxed_in": "r²SCAN", "before_relaxation": {"source": "a guess, made by putting other elements into another crystal's structure, and relaxing or resizing it with learned potentials", "space_group": "P6_3/mcm", "cell": {"a": 7.898, "c": 5.263}, "sites": [["Nb", "4d", "1/3", "2/3", 0], ["Nb", "6g", 0.2416, 0, 0.25], ["Al", "6g", 0.5985, 0, 0.25], ["B", "2b", 0, 0, 0]]}}, "notes_on_the_results": {"notes": ["The relaxed crystal is itself among the listed phases, one built by analogy with a form of Ta₅Al₃B.", "No lower state came from starting with parallel spins."]}, "run_times": {"relaxation_and_ground_state": ["The learned potential PET-MAD, first guess at the structure, which DFT may not use (18 atoms): 13 s on 4 vCPUs (AMD EPYC).", "r²SCAN single point, 4 runs (18 atoms): from 9 s (175 k-points, light settings) to 19 s (175 k-points, spin-polarised, light settings) on 4 vCPUs (AMD EPYC), summing to 56 s.", "r²SCAN single point (18 atoms, 490 k-points): 8 s on 16 vCPUs (AMD EPYC).", "r²SCAN relaxation, 2 runs (18 atoms): 10 s (175 k-points, 6 steps) and 19 s (490 k-points, 4 steps) on 16 vCPUs (AMD EPYC).", "r²SCAN single point with band energies (18 atoms, 200 k-points, bands at 104 k-points): 11 s on 16 vCPUs (AMD EPYC).", "Together these used 17 vCPU-minutes."]}}